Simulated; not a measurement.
{"formula": "TiBe12", "space_group": "I4/mmm", "property": "the elastic constants, and the bulk, shear and Young's moduli", "method": {"name": "small strains, starting from the crystal as relaxed in optB86b-vdW", "program": "VASP 6.6.1", "run_in": "optB86b-vdW", "as_run": ["VASP strained the relaxed crystal, in optB86b-vdW."], "in_general": "The cell is strained slightly along each independent direction, its atoms are relaxed, and the elastic constants are read from the stresses, in the ground state's own method and magnetic order. The moduli are Hill's means for a dense polycrystal at 0 K. They say how a perfect crystal gives at first, and nothing of when it yields or breaks. Our DFT code, VASP or ABINIT gives the forces and stresses, and our own scripts fit the constants to them. Outside our DFT code they also relax the atoms, and they correct VASP's stress for its cutoff."}, "notes": ["VASP strained the relaxed crystal, in optB86b-vdW."], "structure": {"cell": {"a": 7.318, "c": 4.136}, "sites": [["Ti", "2a", 0, 0, 0], ["Be", "8f", 0.25, 0.25, 0.25], ["Be", "8i", 0.3512, 0, 0], ["Be", "8j", 0.2827, 0.5, 0]], "relaxed_in": "optB86b-vdW", "starting_structure": "a calculated one from the Materials Project"}, "values": {"bulk_modulus_in_GPa": 127, "shear_modulus_in_GPa": 135, "Young's_modulus_in_GPa": 299}, "notes_on_the_results": {"notes": ["Elastic constants in GPa (atoms relaxed under strains of about 2%, x along a and y in the plane of a and b): C₁₁ = 353, C₁₂ = 0.2, C₁₃ = 33.2, C₃₃ = 301, C₄₄ = 126, C₆₆ = 116.", "A polycrystal, by Hill's mean: bulk modulus 127 GPa, shear modulus 135 GPa, Young's modulus 299 GPa, Poisson's ratio 0.11."]}, "run_times": {"this_calculation": ["The learned potential PET-OMat, finite-difference Hessian to precondition DFT's relaxation, 4 runs (13 atoms): 9 to 11 s each on 4 vCPUs (AMD EPYC), summing to 40 s.", "VASP, optB86b-vdW relaxation in a fixed cell for the elastic constants, 4 runs (13 atoms, 14×14×14 k-mesh, 3 steps): 6.3 to 19 min each on 16 vCPUs (AMD EPYC), summing to 52 min.", "Together these used 14 vCPU-hours."]}}